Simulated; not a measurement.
{"formula": "FeCo4Ga", "space_group": "C2/m", "property": "Bader charges", "method": {"name": "r²SCAN, with Bader's analysis of the density", "program": "our DFT code", "known_error": "In our tests on over 100 crystals, our DFT code's and VASP's mean charges of an element differed by 0.01 e in the median, and by about 0.3 e at most, in perchlorates, where our DFT code's match a calculation with all the electrons."}, "notes": ["A Bader charge is not an oxidation state: in a salt it's usually smaller, and in an alloy it also counts how the atoms share the space.", "Our own script averages the atoms' charges, and gives any maximum of the density on a bond between two like atoms of a non-metal or metalloid to those atoms.", "Electrons between the atoms, as in an electride, count as an atom's unless the density has a maximum there.", "The remaining notes are on the crystal's structure and ground state.", "r²SCAN puts the magnetic metals Cr, Fe and Co too low in energy beside many of their compounds, so one that has been made can seem unstable, most of all where that element is among its competing phases.", "r²SCAN can give a metal moments that are too large, or that the real one lacks, and can choose the wrong order."], "structure": {"cell": {"a": 8.962, "b": 2.889, "c": 5.592, "beta": 107.95}, "sites": [["Fe", "2a", 0, 0, 0], ["Co", "4i", 0.3296, 0, 0.1577], ["Co", "4i", 0.3293, 0, 0.6694], ["Ga", "2c", 0, 0, 0.5]], "relaxed_in": "r²SCAN", "starting_structure": "a calculated one from the Alexandria database"}, "values": {"mean_charges_e": {"Fe": 0.29, "Co": -0.11, "Ga": 0.16}, "mean_basin_volumes_Å3": {"Fe": 10.8, "Co": 11.5, "Ga": 12.1}}, "ground_state": {"method": "r²SCAN", "program": "our DFT code", "energy_above_hull_meV_per_atom": 55, "magnetic_order": "ferromagnetic"}, "run_times": {"this_property": ["Our DFT code, r²SCAN single point with Bader charges (6 atoms, 1,600 k-points, spin-polarised): 55 s on 16 vCPUs (AMD EPYC)."]}}